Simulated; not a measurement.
{"formula": "Sc5Mg3", "space_group": "P4/mmm", "property": "orbital make-up of the electronic states", "method": {"name": "r²SCAN, with Löwdin's projections of the states", "program": "our DFT code", "known_error": "In our tests on 61 crystals, our DFT code and VASP agreed within 0.05 eV on a centre and 1 point on a share nine times in ten, but another choice of orbitals often changes a share by 10 to 60% of itself, and typically moves a centre by 0.1 eV, or by 0.3 for an early metal's d and 0.7 for a metal's p."}, "notes": ["Our DFT code projects the states on free atoms' orbitals, made orthogonal by Löwdin's method, and our own script averages over energy, so counts and shares are approximate.", "A shell's centre is the mean energy of the middle 80% of its filled states, over all its element's atoms, and its marks are the means around their 10% and 90% points. Its count includes its share of the bonds, so a formally empty shell has one too.", "Energies are from the Fermi level, and states are counted down to −17 eV. A shell may have gaps between its marks, so its centre is a mean and needn't be a level. Weight in a distant band can pull a mark far out, and the centre too.", "Densities of states are of both spins, and are converged to about 5%, except beside narrow peaks and in dips. Those at the Fermi level are averaged over about 0.1 eV, so beside a steep edge they take in its tail.", "The rest of the states lies in shells that aren't named, such as most elements' outer s, or in no orbital, as between the atoms. Most metals' empty p shells aren't projected on, so their neighbours' counts and shares take in part of that weight.", "The d shell of Sc is wide enough to take in part of the neighbours' states, so its weight in the filled states and at the Fermi level can be too high.", "The remaining notes are on the crystal's structure and ground state.", "r²SCAN can give a metal moments that are too large, or that the real one lacks, and can choose the wrong order."], "caution": "The crystal's structure or ground state is in some doubt; see the notes after the results.", "structure": {"cell": {"a": 3.296, "c": 17.644}, "sites": [["Sc", "1a", 0, 0, 0], ["Sc", "2g", 0, 0, 0.2494], ["Sc", "2h", 0.5, 0.5, 0.3744], ["Mg", "1b", 0, 0, 0.5], ["Mg", "2h", 0.5, 0.5, 0.1231]], "relaxed_in": "r²SCAN", "starting_structure": "a calculated one from the Alexandria database"}, "values": {"filled_shells": {"Sc 3d": {"electrons_per_atom": 2.0, "centre_eV": -0.91, "lower_mark_eV": -2.3, "upper_mark_eV": -0.2}}, "states_at_the_fermi_level_per_eV_per_atom": 0.59, "mean_states_per_eV_per_atom_in_ranges_from_the_fermi_level": {"−1.5 to 0 eV": 0.92, "−0.3 to 0 eV": 0.74, "0 to 0.3 eV": 0.88, "0 to 1.5 eV": 1.13}, "shares_at_the_fermi_level_percent": {"Sc 3d": 75, "the rest": 25}, "states_at_the_fermi_level_per_eV_per_atom_of_its_element": {"Sc 3d": 0.71}}, "ground_state": {"method": "r²SCAN", "program": "our DFT code", "energy_above_hull_meV_per_atom": 5, "magnetic_order": "antiferromagnetic", "kind_of_order_is_decided_in_this_method": false}, "notes_on_the_results": {"notes": ["Within 1.5 eV of the Fermi level the density of states, per eV and atom and averaged over about 0.1 eV, is highest (1.52) at +1.25 eV. Within 1.5 eV of the Fermi level it is lowest (0.55) at the lower end of that range.", "The remaining notes are on the crystal's structure and ground state.", "The magnetic order is undecided, since the lowest states are too close to rank with confidence."]}, "run_times": {"this_property": ["Our DFT code, r²SCAN single point with density of states (16 atoms, 363 k-points, 1,200-point k-mesh for the density of states, spin-polarised): 74 s on 16 vCPUs (AMD EPYC)."]}}